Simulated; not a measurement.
{"formula": "Ho3GaS6", "space_group": "Cmc2_1", "property": "phonon spectrum", "method": {"name": "harmonic phonons by finite displacements in r²SCAN", "program": "Our DFT code for the forces and phonopy 4.13 for the interpolation, with our own scripts for the force constants and sums", "known_error": "In our tests of r²SCAN on insulators without moments, the highest optical frequency at Γ, without any longitudinal shift, was typically 1.3% from the measured one (91 crystals) and the entropy at 298 K 1.2% (62), with nine in ten within about 6 and 4%, but one soft polar mode was 30% too low."}, "notes": ["The force constants are from frozen waves at 6 distinct wavevectors, on a superlattice that is at least 12 Å across.", "The LO–TO splitting is from Born charges and ε∞ found by perturbation theory in our DFT code with r²SCAN.", "The optical frequencies at Γ are without the shift of the longitudinal modes.", "The sums over the modes are given whether or not the crystal survives to each temperature, and leave out anharmonicity and thermal expansion.", "The sums also lack the part of the 4f electrons that are held in the core.", "An instability between the calculated wavevectors could be missed, as could a weak one to a uniform strain.", "The Debye temperature is that of a Debye spectrum with the same mean frequency, and can lie far from the usual one, which rests on the sound waves.", "The dispersion's lines are in the reciprocal axes of the conventional cell, and run from Γ up to the wave that doubles the primitive cell. A point with * is interpolated, which is least sure for the lowest branches, and can make a real mode imaginary. At ζ = 0 the longitudinal modes have their shift for that direction.", "Wavevectors q are in the reciprocal axes of the conventional cell. After ≡ comes the shortest equivalent one.", "Our tests of these vibrations against measurement had no crystal with a partly filled 4f shell in the core.", "The remaining notes are on the crystal's structure and ground state.", "Ho is calculated as trivalent, with its 4f electrons held in the core, so their moment and levels are left out. Its PAW file is pslibrary's, regenerated with an added f projector that was set by agreement with VASP.", "The gap in r²SCAN is usually too narrow, but the 4f levels that are left out, above all Pr's and Tb's, can really lie inside a wide gap, and make the real one narrower still."], "values": {"has_imaginary_modes": false, "highest_frequency_cm-1": 384, "optical_frequencies_at_gamma_cm-1": [69, 70, 70, 74, 74, 78, 85, 88, 91, 92, 98, 105, 109, 112, 115, 115, 126, 135, 144, 150, 164, 174, 178, 178, 197, 200, 204, 210, 214, 220, 221, 224, 227, 227, 228, 231, 233, 234, 243, 249, 253, 254, 254, 260, 285, 292, 324, 325, 332, 333, 335, 336, 345, 349, 349, 370, 376], "highest_longitudinal_frequency_at_gamma_cm-1": 384, "frequencies_at_zone_boundary_cm-1": {"q = (1/2, 1/2, 0)": [43, 45, 48, 53, 74, 76, 79, 80, 82, 83, 86, 89, 90, 93, 96, 108, 114, 116, 120, 131, 134, 144, 145, 151, 174, 184, 191, 197, 197, 210, 212, 213, 214, 219, 220, 223, 228, 229, 236, 239, 244, 246, 246, 252, 264, 265, 278, 284, 296, 328, 328, 331, 331, 336, 338, 348, 352, 359, 374, 376], "q = (1, 0, 0) ≡ (0, 1, 0)": [47, 51, 54, 62, 63, 63, 68, 70, 86, 88, 88, 93, 99, 101, 105, 110, 113, 117, 122, 130, 133, 135, 139, 144, 175, 175, 180, 184, 189, 203, 207, 212, 215, 221, 228, 232, 234, 234, 238, 238, 243, 249, 250, 252, 257, 264, 280, 284, 299, 327, 332, 333, 334, 335, 343, 344, 350, 353, 370, 380], "q = (0, 0, 1/2)": [50, 50, 50, 50, 66, 66, 76, 76, 78, 78, 89, 89, 94, 94, 114, 114, 124, 124, 125, 125, 131, 131, 151, 151, 183, 183, 197, 197, 202, 202, 208, 208, 211, 211, 226, 226, 227, 227, 238, 238, 248, 248, 263, 263, 264, 264, 277, 277, 307, 307, 326, 326, 331, 331, 345, 345, 354, 354, 375, 375], "q = (1/2, 1/2, 1/2)": [56, 56, 68, 68, 70, 70, 75, 75, 79, 79, 85, 85, 99, 99, 109, 109, 121, 121, 124, 124, 131, 131, 145, 145, 189, 189, 198, 198, 205, 205, 210, 210, 216, 216, 224, 224, 229, 229, 234, 234, 247, 247, 255, 255, 266, 266, 280, 280, 306, 306, 326, 326, 335, 335, 344, 344, 355, 355, 370, 370], "q = (1, 0, 1/2)": [63, 63, 66, 66, 72, 72, 74, 74, 79, 79, 87, 87, 100, 100, 106, 106, 122, 122, 124, 124, 130, 130, 142, 142, 179, 179, 188, 188, 201, 201, 208, 208, 222, 222, 231, 231, 233, 233, 245, 245, 246, 246, 252, 252, 263, 263, 278, 278, 310, 310, 323, 323, 338, 338, 345, 345, 354, 354, 368, 368]}, "dispersion_cm-1": {"(ζ, 0, 0)": {"ζ = 0": [0, 0, 0, 69, 69, 70, 73, 74, 79, 85, 88, 91, 92, 98, 105, 112, 112, 115, 115, 126, 135, 145, 150, 164, 174, 178, 185, 197, 200, 205, 210, 215, 220, 224, 227, 227, 228, 231, 233, 234, 243, 245, 249, 253, 254, 260, 282, 285, 298, 324, 325, 332, 333, 335, 336, 349, 349, 370, 371, 376], "ζ = 1/2*": [34, 35, 56, 65, 70, 74, 75, 76, 82, 83, 83, 91, 92, 99, 101, 105, 115, 120, 121, 124, 127, 142, 151, 152, 173, 183, 186, 197, 202, 204, 212, 214, 215, 219, 223, 223, 224, 233, 235, 241, 243, 245, 247, 253, 259, 266, 281, 282, 298, 327, 328, 331, 331, 338, 338, 348, 350, 361, 373, 377], "ζ = 1": [47, 51, 54, 62, 63, 63, 68, 70, 86, 88, 88, 93, 99, 101, 105, 110, 113, 117, 122, 130, 133, 135, 139, 144, 175, 175, 180, 184, 189, 203, 207, 212, 215, 221, 228, 232, 234, 234, 238, 238, 243, 249, 250, 252, 257, 264, 280, 284, 299, 327, 332, 333, 334, 335, 343, 344, 350, 353, 370, 380]}, "(0, ζ, 0)": {"ζ = 0": [0, 0, 0, 69, 69, 70, 74, 74, 78, 85, 88, 91, 92, 98, 105, 109, 113, 115, 115, 129, 135, 144, 150, 164, 174, 178, 178, 197, 200, 204, 214, 220, 221, 224, 227, 227, 228, 229, 231, 234, 243, 248, 253, 254, 255, 260, 276, 289, 292, 324, 332, 332, 335, 336, 341, 345, 349, 353, 370, 378], "ζ = 1/2*": [26, 27, 55, 63, 67, 68, 72, 73, 80, 81, 88, 88, 94, 103, 106, 108, 112, 117, 123, 124, 139, 139, 144, 154, 175, 175, 182, 192, 199, 202, 204, 215, 215, 223, 226, 229, 229, 232, 238, 239, 242, 245, 249, 257, 259, 262, 277, 286, 295, 326, 332, 333, 334, 335, 342, 345, 351, 352, 370, 379], "ζ = 1": [47, 51, 54, 62, 63, 63, 68, 70, 86, 88, 88, 93, 99, 101, 105, 110, 113, 117, 122, 130, 133, 135, 139, 144, 175, 175, 180, 184, 189, 203, 207, 212, 215, 221, 228, 232, 234, 234, 238, 238, 243, 249, 250, 252, 257, 264, 280, 284, 299, 327, 332, 333, 334, 335, 343, 344, 350, 353, 370, 380]}, "(0, 0, ζ)": {"ζ = 0": [0, 0, 0, 69, 69, 70, 73, 74, 78, 85, 88, 91, 92, 98, 105, 109, 112, 115, 120, 126, 135, 144, 150, 164, 175, 178, 178, 200, 200, 204, 210, 214, 221, 223, 224, 227, 227, 228, 233, 234, 241, 249, 251, 253, 255, 260, 283, 285, 292, 325, 326, 333, 333, 335, 345, 349, 349, 353, 376, 384], "ζ = 1/4*": [27, 28, 61, 65, 66, 68, 74, 75, 79, 79, 83, 86, 92, 95, 100, 113, 113, 121, 125, 133, 133, 138, 153, 156, 180, 182, 183, 201, 202, 204, 207, 210, 219, 220, 222, 223, 225, 233, 234, 237, 244, 249, 255, 257, 259, 261, 280, 281, 293, 325, 326, 328, 331, 335, 344, 347, 349, 354, 375, 381], "ζ = 1/2": [50, 50, 50, 50, 66, 66, 76, 76, 78, 78, 89, 89, 94, 94, 114, 114, 124, 124, 125, 125, 131, 131, 151, 151, 183, 183, 197, 197, 202, 202, 208, 208, 211, 211, 226, 226, 227, 227, 238, 238, 248, 248, 263, 263, 264, 264, 277, 277, 307, 307, 326, 326, 331, 331, 345, 345, 354, 354, 375, 375]}}, "density_of_states": {"bin_width_cm-1": 20, "percent_of_modes": [0, 1, 3, 10, 8, 7, 6, 4, 1, 6, 8, 10, 8, 4, 3, 1, 8, 6, 3, 0]}, "mean_frequency_cm-1": 198, "mean_frequency_by_element_cm-1": {"Ho": 105, "Ga": 184, "S": 246}, "debye_temperature_of_the_mean_frequency_K": 379, "widest_gap_cm-1": 9, "branch_groups": [{"branches": 24, "range_cm-1": [0, 164], "kinetic_energy_percent": {"Ho": 68, "S": 16, "Ga": 16}}, {"branches": 22, "range_cm-1": [173, 269], "kinetic_energy_percent": {"S": 91}}, {"branches": 14, "range_cm-1": [276, 384], "kinetic_energy_percent": {"S": 87, "Ga": 11}}], "zero_point_energy_meV_per_atom": 36.8, "vibrational_free_energy_meV_per_atom": {"50 K": 36, "100 K": 33, "200 K": 16, "298 K": -12, "600 K": -137, "1000 K": -363}, "vibrational_entropy_J_per_K_mol_atoms": {"50 K": 3.3, "100 K": 10.2, "200 K": 22.3, "298 K": 31.0, "600 K": 47.6, "1000 K": 60.2}, "isochoric_heat_capacity_J_per_K_mol_atoms": {"50 K": 6.3, "100 K": 13.8, "200 K": 20.7, "298 K": 22.8, "600 K": 24.4, "1000 K": 24.7}, "isochoric_specific_heat_at_298_K_J_per_g_K": 0.301, "mean_on_site_force_constant_N_per_m": {"Ho": 133, "Ga": 183, "S": 126}, "rms_displacement_along_one_axis_at_298_K_Å": {"Ho": 0.086, "Ga": 0.09, "S": 0.089}, "rms_displacement_along_one_axis_at_0_K_Å": {"Ho": 0.035, "Ga": 0.042, "S": 0.05}, "rms_displacement_by_axis_at_298_K_Å": {"Ho": {"a": 0.084, "b": 0.089, "c": 0.084}, "Ga": {"a": 0.097, "b": 0.09, "c": 0.081}, "S": {"a": 0.088, "b": 0.091, "c": 0.089}}}, "structure": {"cell": {"a": 10.622, "b": 13.193, "c": 6.415}, "sites": [["Ho", "4a", 0, 0.0978, 0], ["Ho", "8b", 0.1848, 0.4006, 0.0896], ["Ga", "4a", 0, 0.299, 0.626], ["S", "4a", 0, 0.2826, 0.275], ["S", "4a", 0, 0.4595, 0.7714], ["S", "8b", 0.1627, 0.0307, 0.2936], ["S", "8b", 0.1656, 0.2325, 0.8054]], "relaxed_in": "r²SCAN", "starting_structure": "a calculated one from the Materials Project"}, "ground_state": {"method": "r²SCAN", "program": "our DFT code", "energy_above_hull_meV_per_atom": 0, "magnetic_order_without_4f_moments": "none"}, "notes_on_the_results": {"notes": ["The zone's boundary is listed only where a wave doubles the cell. The softest mode there has 78% of its kinetic energy on Ho and 19% on S, and moves the atoms mostly along c. Ho moves furthest."]}, "run_times": {"this_property": ["Our DFT code, r²SCAN single point (20 atoms, 64 k-points): 43 s on 4 vCPUs (AMD EPYC).", "Our DFT code, r²SCAN single point, 145 runs: from 16 s (20 atoms, 64 k-points) to 76 s (40 atoms, 32 k-points) on 16 vCPUs, summing to 1.7 h.", "Our DFT code, r²SCAN DFPT permittivity and Born charges with their ground state (20 atoms, 48 k-points, 288-point k-mesh for the field's response in a reduced basis): 77 s on one H100 GPU.", "phonopy, phonon spectrum and thermal properties from given force constants (20 atoms): 3 s on 4 vCPUs (AMD EPYC).", "phonopy, phonon density of states from given force constants (20 atoms): 2 s on 4 vCPUs (AMD EPYC).", "phonopy, phonon dispersion from given force constants (20 atoms): 2 s on 4 vCPUs (AMD EPYC).", "Together these used 27 vCPU-hours and 77 s of an H100."]}}